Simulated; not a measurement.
{"formula": "TiRh5Zn4", "space_group": "P4/mmm", "property": "electric field gradients and quadrupole couplings", "method": {"name": "r²SCAN", "program": "dft", "known_error": "In our tests on 74 crystals, 83 quadrupole couplings of various elements lay typically 10% from the measured ones, and within 25% four times in five, though small ones can be far off."}, "notes": ["The gradients are for atoms at rest. Vzz is the tensor's principal value of largest size. A coupling is the size of eQVzz/h, for the isotope's tabulated quadrupole moment Q (Stone, IAEA, INDC(NDS)-0833, 2021). A site's number counts its element's sites in the structure's order."], "caution": "Some of these results are doubtful; see the notes after them.", "structure": {"cell": {"a": 3.031, "c": 14.773}, "sites": [["Ti", "1a", 0, 0, 0], ["Rh", "1d", 0.5, 0.5, 0.5], ["Rh", "2h", 0.5, 0.5, 0.1001], ["Rh", "2h", 0.5, 0.5, 0.3004], ["Zn", "2g", 0, 0, 0.2054], ["Zn", "2g", 0, 0, 0.4013]], "relaxed_in": "r²SCAN", "starting_structure": "a calculated one from the Alexandria database"}, "values": {"sites": {"Ti": {"Vzz_1e21_V_per_m2": 1.6, "asymmetry": 0.0, "isotope": "49Ti", "quadrupole_coupling_size_MHz": 9.55, "highest_NQR_line_MHz": 2.05}, "Rh1": {"Vzz_1e21_V_per_m2": -0.67, "asymmetry": 0.0}, "Rh2": {"Vzz_1e21_V_per_m2": -3.1, "asymmetry": 0.0}, "Rh3": {"Vzz_1e21_V_per_m2": null}, "Zn1": {"Vzz_1e21_V_per_m2": 0.11, "asymmetry": 0.0, "Vzz_axis": "along c", "isotope": "67Zn", "quadrupole_coupling_size_MHz": 0.338, "highest_NQR_line_MHz": 0.101}, "Zn2": {"Vzz_1e21_V_per_m2": -0.13, "asymmetry": 0.0, "Vzz_axis": "along c (towards a neighbouring Zn)", "isotope": "67Zn", "quadrupole_coupling_size_MHz": 0.372, "highest_NQR_line_MHz": 0.112}}}, "ground_state": {"method": "r²SCAN", "program": "dft", "energy_above_hull_meV_per_atom": 38, "magnetic_order": "none"}, "notes_on_the_results": {"notes": ["In 10²¹ V/m², Vzz comes out as +0.35 (asymmetry 0.00) at Rh3. That isn't given as a value, since it changes much with the k-points.", "At Zn1, a coarser mesh of k-points changes the gradient by 7%.", "At Zn2, a coarser mesh of k-points changes the gradient by 24%.", "At Ti, Rh1 and Rh2, a coarser mesh of k-points may change the gradient by up to a quarter, or by 0.04 × 10²¹ V/m² where it is small."]}, "run_times": {"this_property": ["r²SCAN single point with electric field gradients (10 atoms, 2,888 k-points): 19 s on 16 vCPUs (AMD EPYC).", "r²SCAN single point with electric field gradients (10 atoms, 1,350 k-points): 51 s on 4 vCPUs (AMD EPYC).", "Together these used 8.5 vCPU-minutes."]}}